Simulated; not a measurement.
{"formula": "Co2FeGa", "space_group": "Fm-3m", "property": "relaxed structure and ground state", "method": {"name": "optB88-vdW", "program": "VASP 6.6.1", "in_general": "The crystal is relaxed with density functional theory in VASP, a plane-wave PAW code, using optB88-vdW, a nonlocal van der Waals functional, with spin. DFT starts from a learned potential's guess (PET-MAD or PET-OMat) where that lies near the starting structure, and from the starting structure too where the guess goes far. A few collinear magnetic orders are tried wherever a moment survives, and the relaxation keeps the starting symmetry unless such an order lowers it. All this is at 0 K, for perfectly ordered crystals, without zero-point energy, spin–orbit coupling or a Hubbard U. VASP gives the energies, forces and stresses, and our own optimiser moves the atoms and the cell, with the stress corrected for the finite cutoff.", "caveats": ["This functional's exchange is a GGA's, which makes a magnetic insulator's gap far too narrow, or closes it. In our test rev-vdW-DF2 gave NiCl₂ 1.0 eV, where HSE06 gave 4.2."]}, "notes": ["This functional's exchange is a GGA's, which makes a magnetic insulator's gap far too narrow, or closes it. In our test rev-vdW-DF2 gave NiCl₂ 1.0 eV, where HSE06 gave 4.2."], "values": {"volume_Å3_per_atom": 11.64, "density_g_per_cm3": 8.68, "formation_energy_eV_per_atom": -0.195, "band_gap_eV": 0.0, "magnetic_order": "ferromagnetic", "net_spin_moment_μB_per_formula_unit": 5.01, "largest_atomic_spin_moment_μB": 2.76}, "structure": {"cell": {"a": 5.71}, "sites": [["Co", "8c", 0.25, 0.25, 0.25], ["Fe", "4a", 0, 0, 0], ["Ga", "4b", 0.5, 0.5, 0.5]], "relaxed_in": "optB88-vdW", "starting_structure": "a measured one from the Crystallography Open Database", "before_relaxation": {"space_group": "Fm-3m", "cell": {"a": 5.737}, "sites": [["Co", "8c", 0.25, 0.25, 0.25], ["Fe", "4a", 0, 0, 0], ["Ga", "4b", 0.5, 0.5, 0.5]]}}, "measured": ["Measured at an unlisted temperature: a = 5.737 Å (Buschow et al., Journal of Magnetism and Magnetic Materials 38, 1, 1983; COD 1524168). The relaxed volume is 1.4% smaller."], "notes_on_the_results": {"notes": ["Relaxed Co₂FeGa: space group Fm-3m, 4 atoms in the primitive cell, 11.64 Å³ per atom, 8.68 g/cm³", "Neighbours: Co has 4 Ga at 2.47 Å, 4 Fe at 2.47 Å and 6 Co at 2.86 Å. Fe has 8 Co at 2.47 Å and 6 Ga at 2.86 Å. Ga has 8 Co at 2.47 Å and 6 Fe at 2.86 Å.", "Formation energy: −0.195 eV per atom, from ferromagnetic hcp Co (space group P6_3/mmc), ferromagnetic bcc Fe (space group Im-3m) and α-Ga (space group Cmce).", "Magnetism: ferromagnetic, with a net moment of 5.01 μB per formula unit (μ₀M = 1.255 T). The moments within atomic spheres, whose radii are about 0.4 of each atom's shortest bond and so grow with it, are Co 1.21, Fe 2.76, Ga −0.04 μB.", "This is the lowest state found from nine collinear starts. On the structure relaxed from parallel spins, rougher runs with fewer k-points give the states these energies in meV per Co or Fe atom, by the share of pairs that are opposed: parallel, 0; 1/4 of Co–Fe at 2.47 Å, 1/3 of Co–Co at 2.86 Å and half of Fe–Fe at 4.04 Å (1.0 μB on Co), +115; 1/4 of Co–Fe at 2.47 Å, half of Co–Co at 2.86 Å and half of Fe–Fe at 4.04 Å (0.9 μB on Co), +136. With each relaxed and with the full k-points, the best other state of short period lies 133 meV per Co or Fe atom higher. An order that turns over less often, as with two layers up and two down, or unevenly, as with one spin in four, lies closer to parallel spins, at +115 meV per Co or Fe atom in the rougher runs, but isn't counted as the best other state. The list leaves out further states, from +158 up.", "Band gap (optB88-vdW): none, so it is a metal. Its electrons could fill whole bands, but these overlap the next by at least 1.54 eV. The density of states at the Fermi level, averaged over about 0.1 eV, is 0.25 per eV per atom. Its spin polarisation is 74%, in favour of the majority spin."]}, "run_times": {"this_calculation": ["VASP, optB88-vdW single point, 11 runs: from 23 s (4 atoms, 8×8×8 k-mesh, light settings) to 4.5 min (8 atoms, 500 k-points, spin-polarised) on 16 vCPUs, summing to 23 min.", "VASP, optB88-vdW single point (16 atoms, 128 k-points, spin-polarised, light settings): 6.0 min on 32 vCPUs (AMD EPYC).", "The learned potential PET-OMat, finite-difference Hessian to precondition DFT's relaxation, 4 runs: from 8 s (4 atoms) to 12 s (8 atoms) on 4 vCPUs (AMD EPYC), summing to 43 s.", "VASP, optB88-vdW relaxation, 4 runs (spin-polarised): from 64 s (4 atoms, 432 k-points, 2 steps) to 6.9 min (8 atoms, 242 k-points, 4 steps) on 16 vCPUs (AMD EPYC), summing to 17 min.", "VASP, optB88-vdW single point with band energies (4 atoms, 13×13×13 k-mesh, bands at 96 k-points, spin-polarised): 85 s on 16 vCPUs (AMD EPYC).", "Together these used 14 vCPU-hours."]}}